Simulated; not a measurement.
{"formula": "Cs3Np3ZrS8", "space_group": "R-3m", "property": "Bader charges", "method": {"name": "r²SCAN+rVV10, with Bader's analysis of the density", "program": "our DFT code", "known_error": "In our tests on over 100 crystals, our DFT code's and VASP's mean charges of an element differed by 0.01 e in the median, and by about 0.3 e at most, in perchlorates, where our DFT code's match a calculation with all the electrons."}, "notes": ["A Bader charge is not an oxidation state: in a salt it's usually smaller, and in an alloy it also counts how the atoms share the space.", "Our own script averages the atoms' charges, and gives any maximum of the density on a bond between two like atoms of a non-metal or metalloid to those atoms.", "The values leave out spin–orbit coupling.", "The remaining notes are on the crystal's structure and ground state.", "A partly filled 5f shell has several states in r²SCAN, and a calculation can end in one that is up to 0.1 eV per atom above the lowest, with another gap and another ranking of the magnetic orders.", "The ground state's moments on neptunium are the spins alone, without the orbital moments that spin–orbit coupling brings. The real moments on neptunium, and their order, may be quite different, or they may vanish.", "r²SCAN puts the filled 5f levels of neptunium too high and the empty ones too low, so the real gap may be much wider than r²SCAN's.", "With spin–orbit coupling a gap in r²SCAN+rVV10 is usually too narrow, so it needn't be nearer the real one than the gap without.", "r²SCAN+rVV10 can choose the wrong magnetic order, or give one to a crystal that really has none."], "caution": "The crystal's structure or ground state is in some doubt; see the notes after the results.", "structure": {"cell": {"a": 8.112, "c": 24.395}, "sites": [["Cs", "9d", 0.5, 0, 0.5], ["Np", "9e", 0.5, 0, 0], ["Zr", "3a", 0, 0, 0], ["S", "6c", 0, 0, 0.2716], ["S", "18h", 0.1556, 0.8444, 0.0588]], "relaxed_in": "r²SCAN+rVV10", "starting_structure": "a calculated one from the Alexandria database"}, "values": {"mean_charges_e": {"Cs": 0.8, "Np": 1.88, "Zr": 2.19, "S": -1.28}, "mean_basin_volumes_Å3": {"Cs": 36.5, "Np": 21.2, "Zr": 13.0, "S": 32.0}}, "ground_state": {"method": "r²SCAN+rVV10", "program": "our DFT code", "energy_above_hull_meV_per_atom": 21, "magnetic_order": "ferromagnetic", "kind_of_order_is_decided_in_this_method": false}, "notes_on_the_results": {"notes": ["The basins leave out 5% of the cell, where the density is under 0.001 electrons per bohr³.", "The remaining notes are on the crystal's structure and ground state.", "The magnetic order is undecided, since the lowest states are too close to rank with confidence.", "The gap depends on the order: in r²SCAN+rVV10 and on the same k-points, another state, with opposed spins and no net moment, has a gap that is 0.10 eV wider."]}, "run_times": {"this_property": ["Our DFT code, r²SCAN+rVV10 single point with Bader charges (15 atoms, 98 k-points, spin-polarised): 1.9 min on 16 vCPUs (Intel Xeon)."]}}